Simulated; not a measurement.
{"formula": "Ba2Zn3Ga5", "space_group": "P-4m2", "property": "electric field gradients and quadrupole couplings", "method": {"name": "r²SCAN", "program": "dft", "known_error": "In our tests on 74 crystals, 83 quadrupole couplings of various elements lay typically 10% from the measured ones, and within 25% four times in five, though small ones can be far off."}, "notes": ["The gradients are for atoms at rest. Vzz is the tensor's principal value of largest size. A coupling is the size of eQVzz/h, for the isotope's tabulated quadrupole moment Q (Stone, IAEA, INDC(NDS)-0833, 2021). A site's number counts its element's sites in the structure's order."], "caution": "Some of these results are doubtful; see the notes after them.", "structure": {"cell": {"a": 4.489, "c": 10.935}, "sites": [["Ba", "2g", 0, 0.5, 0.251], ["Zn", "1a", 0, 0, 0], ["Zn", "2g", 0, 0.5, 0.876], ["Ga", "1b", 0.5, 0.5, 0], ["Ga", "1c", 0.5, 0.5, 0.5], ["Ga", "1d", 0, 0, 0.5], ["Ga", "2g", 0, 0.5, 0.6335]], "relaxed_in": "r²SCAN", "starting_structure": "a calculated one from the Alexandria database"}, "values": {"sites": {"Ba": {"Vzz_1e21_V_per_m2": 3.4, "asymmetry": 0.35, "isotope": "137Ba", "quadrupole_coupling_size_MHz": 19.4, "highest_NQR_line_MHz": 9.89}, "Zn1": {"Vzz_1e21_V_per_m2": -1.78, "asymmetry": 0.0, "isotope": "67Zn", "quadrupole_coupling_size_MHz": 5.24, "highest_NQR_line_MHz": 1.57}, "Zn2": {"Vzz_1e21_V_per_m2": 1.22, "asymmetry": 0.7, "isotope": "67Zn", "quadrupole_coupling_size_MHz": 3.59, "highest_NQR_line_MHz": 1.0}, "Ga1": {"Vzz_1e21_V_per_m2": -5.28, "asymmetry": 0.0, "Vzz_axis": "along c", "isotope": "69Ga", "quadrupole_coupling_size_MHz": 21.8, "highest_NQR_line_MHz": 10.9}, "Ga2": {"Vzz_1e21_V_per_m2": -6.16, "asymmetry": 0.0, "Vzz_axis": "along c", "isotope": "69Ga", "quadrupole_coupling_size_MHz": 25.5, "highest_NQR_line_MHz": 12.7}, "Ga3": {"Vzz_1e21_V_per_m2": -5.55, "asymmetry": 0.0, "Vzz_axis": "along c", "isotope": "69Ga", "quadrupole_coupling_size_MHz": 23.0, "highest_NQR_line_MHz": 11.5}, "Ga4": {"Vzz_1e21_V_per_m2": -0.65, "asymmetry": 0.28, "Vzz_axis": "along c (towards a neighbouring Zn)", "isotope": "69Ga", "quadrupole_coupling_size_MHz": 2.7, "highest_NQR_line_MHz": 1.37}}}, "ground_state": {"method": "r²SCAN", "program": "dft", "energy_above_hull_meV_per_atom": 34, "magnetic_order": "none"}, "notes_on_the_results": {"notes": ["At Ga4, a coarser mesh of k-points changes the gradient by 13%.", "By Löwdin's projections, Ga1's p orbital along the axis of Vzz holds 0.98 electrons, and the two across it 0.98 each on average; Ga2's p orbital along the axis of Vzz holds 0.74 electrons, and the two across it 0.60 each on average; Ga3's p orbital along the axis of Vzz holds 0.73 electrons, and the two across it 0.60 each on average. These counts move charge from anions to cations, so they compare only between sites with like neighbours, and to about 0.03 electron. In our tests an imbalance of under 0.2 electron followed the gradient poorly.", "At Ba, Zn1 and Zn2, a coarser mesh of k-points may change the gradient by up to a quarter, or by 0.04 × 10²¹ V/m² where it is small."]}, "run_times": {"this_property": ["r²SCAN single point with electric field gradients (10 atoms, 1,800 k-points): 23 s on 16 vCPUs (AMD EPYC).", "r²SCAN single point with electric field gradients (10 atoms, 784 k-points): 46 s on 4 vCPUs (AMD EPYC).", "r²SCAN single point (10 atoms, 384 k-points): 37 s on 4 vCPUs (AMD EPYC).", "Together these used 12 vCPU-minutes."]}}